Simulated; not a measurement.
{"formula": "BaGe2F6", "space_group": "C2/c", "property": "orbital make-up of the electronic states", "method": {"name": "r²SCAN, with Löwdin's projections of the states", "program": "our DFT code", "known_error": "In our tests on 61 crystals, our DFT code and VASP agreed within 0.05 eV on a centre and 1 point on a share nine times in ten, but another choice of orbitals often changes a share by 10 to 60% of itself, and typically moves a centre by 0.1 eV, or by 0.3 for an early metal's d and 0.7 for a metal's p."}, "notes": ["Our DFT code projects the states on free atoms' orbitals, made orthogonal by Löwdin's method, and our own script averages over energy, so counts and shares are approximate.", "A shell's centre is the mean energy of the middle 80% of its filled states, over all its element's atoms, and its marks are the means around their 10% and 90% points. Its count includes its share of the bonds, so a formally empty shell has one too.", "What a shell has below the lowest energy that is counted, as in the 2s bands of N, O and F, is left out, so its count can be short.", "Energies are from the valence-band top, and states are counted down to −12 eV, or −17 for Ba 5p and Ge 4s. A shell may have gaps between its marks, so its centre is a mean and needn't be a level. Weight in a distant band can pull a mark far out, and the centre too.", "The shares of the highest filled and the lowest empty state are means over any states that are degenerate with them. Those within 0.3 eV can differ, since a flatter band nearby can outweigh that state.", "The rest of the states lies in shells that aren't named, such as most elements' outer s, or in no orbital, as between the atoms. Most metals' empty p shells aren't projected on, so their neighbours' counts and shares take in part of that weight.", "The empty d shell of Ba is projected on for the shares, and not for the counts.", "The d shell of Ba is wide enough to take in part of the neighbours' states, so its weight in the filled states can be too high.", "These states are calculated without spin–orbit coupling, which would split Ba 5p.", "The remaining notes are on the crystal's structure and ground state.", "The gap of a halide in r²SCAN is typically 25 to 35% too narrow, by our tests."], "structure": {"cell": {"a": 11.579, "b": 8.097, "c": 8.505, "beta": 126.75}, "sites": [["Ba", "4e", 0, 0.1492, 0.25], ["Ge", "8f", 0.1665, 0.3982, 0.7481], ["F", "8f", 0.1075, 0.3884, 0.1582], ["F", "8f", 0.141, 0.031, 0.0837], ["F", "8f", 0.1976, 0.3661, 0.5592]], "relaxed_in": "r²SCAN", "starting_structure": "a calculated one from the Alexandria database"}, "values": {"filled_shells": {"Ba 5p": {"electrons_per_atom": 6.0, "centre_eV": -10.82, "lower_mark_eV": -10.9, "upper_mark_eV": -9.6}, "Ge 4s": {"electrons_per_atom": 1.6, "centre_eV": -3.68, "lower_mark_eV": -7.8, "upper_mark_eV": -0.2}, "Ge 4p": {"electrons_per_atom": 1.0, "centre_eV": -3.07, "lower_mark_eV": -5.2, "upper_mark_eV": -0.3}, "F 2p": {"electrons_per_atom": 5.7, "centre_eV": -3.91, "lower_mark_eV": -6.1, "upper_mark_eV": -2.7}}, "shares_within_0.3_eV_of_the_valence_band_top_percent": {"Ge 4s": 47, "F 2p": 31, "Ge 4p": 19, "Ba 5d": 2, "the rest": 2}, "shares_within_0.3_eV_of_the_conduction_band_bottom_percent": {"Ge 4p": 65, "F 2p": 9, "Ba 5d": 8, "Ge 4s": 1, "the rest": 17}, "shares_of_the_highest_filled_state_percent": {"Ge 4s": 47, "F 2p": 32, "Ge 4p": 19, "Ba 5d": 1, "the rest": 1}, "shares_of_the_lowest_empty_state_percent": {"Ge 4p": 62, "F 2p": 8, "Ba 5d": 7, "Ge 4s": 1, "the rest": 22}}, "ground_state": {"method": "r²SCAN", "program": "our DFT code", "energy_above_hull_meV_per_atom": 60, "magnetic_order": "none"}, "notes_on_the_results": {"notes": ["The highest energy at which Ba 5p holds most of the states is −10.68 eV, and the next band begins 2.65 eV above that."]}, "run_times": {"this_property": ["Our DFT code, r²SCAN single point with density of states, 2 runs (18 atoms, 5×5×5 k-mesh, 10×10×10 k-mesh for the density of states): 56 to 61 s each on 16 vCPUs (AMD EPYC).", "Of these, the runs added for the analysis of the shells (methods run: r²SCAN) used 15 vCPU-minutes.", "Of these, the runs added for the analysis of the band edges (methods run: r²SCAN) used 16 vCPU-minutes.", "A calculation may also rest on runs that weren't added for it."]}}